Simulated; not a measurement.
{"formula": "CsTl2AlF6", "space_group": "R-3m", "property": "Bader charges", "method": {"name": "r²SCAN, with Bader's analysis of the density", "program": "our DFT code", "known_error": "In our tests on over 100 crystals, our DFT code's and VASP's mean charges of an element differed by 0.01 e in the median, and by about 0.3 e at most, in perchlorates, where our DFT code's match a calculation with all the electrons."}, "notes": ["A Bader charge is not an oxidation state: in a salt it's usually smaller, and in an alloy it also counts how the atoms share the space.", "Our own script averages the atoms' charges, and gives any maximum of the density on a bond between two like atoms of a non-metal or metalloid to those atoms.", "The values leave out spin–orbit coupling.", "The remaining notes are on the crystal's structure and ground state.", "Without spin–orbit coupling, the gap in r²SCAN of a halide of Tl or Pb is typically about 10% too narrow.", "With spin–orbit coupling a gap in r²SCAN is usually too narrow, so it needn't be nearer the real one than the gap without."], "values": {"mean_charges_e": {"Cs": 0.93, "Tl": 0.86, "Al": 2.63, "F": -0.88}, "mean_basin_volumes_Å3": {"Cs": 36.6, "Tl": 29.5, "Al": 3.0, "F": 14.6}}, "structure": {"cell": {"a": 5.908, "c": 19.863}, "sites": [["Cs", "3a", 0, 0, 0], ["Tl", "6c", 0, 0, 0.2128], ["Al", "3b", 0, 0, 0.5], ["F", "18h", 0.1471, 0.8529, 0.5516]], "relaxed_in": "r²SCAN", "starting_structure": "a calculated one from the Open Quantum Materials Database"}, "ground_state": {"method": "r²SCAN", "program": "our DFT code", "energy_above_hull_meV_per_atom": 12, "magnetic_order": "none"}, "notes_on_the_results": {"notes": ["The basins leave out 7% of the cell, where the density is under 0.001 electrons per bohr³."]}, "run_times": {"this_property": ["Our DFT code, r²SCAN single point with Bader charges (10 atoms, 200 k-points): 8 s on 4 vCPUs (AMD EPYC)."]}}